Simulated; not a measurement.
{"formula": "Hf3Zr2Sb2", "space_group": "C2/m", "property": "plasma frequency and Fermi velocity", "method": {"name": "r²SCAN", "program": "The DFT code and BoltzTraP2 26.3.1", "known_error": "In our tests on 28 metals, its plasma frequencies missed the measured ones by 13% in the median and were mostly too high, most of all in the magnets Fe and FeSn, at 1.7 and 2.6 times the measured."}, "notes": ["BoltzTraP2 interpolated the bands from 1014 irreducible k-points. The sums over the Fermi surface are at 300 K, without spin–orbit coupling. The plasma frequency is Drude's, unscreened. All electrons are taken to have one mean free path λ, which isn't calculated. Correlations that make electrons heavier are left out."], "values": {"plasma_frequency_eV": 2.75, "rms_fermi_velocity_1e5_m_per_s": 2.96, "resistivity_times_mean_free_path_1e-16_ohm_m2": 20.9, "lowest_plasma_frequency_eV": 2.48, "highest_plasma_frequency_eV": 3.12, "resistivity_times_mean_free_path_along_best_axis_1e-16_ohm_m2": 17.4, "resistivity_times_mean_free_path_along_worst_axis_1e-16_ohm_m2": 24.5}, "structure": {"cell": {"a": 10.831, "b": 4.001, "c": 7.638, "beta": 106.48}, "sites": [["Hf", "2a", 0, 0, 0], ["Hf", "4i", 0.1248, 0, 0.4481], ["Zr", "4i", 0.393, 0, 0.2432], ["Sb", "4i", 0.323, 0, 0.809]], "relaxed_in": "r²SCAN", "starting_structure": "a calculated one from the Alexandria database"}, "ground_state": {"method": "r²SCAN", "program": "dft", "energy_above_hull_meV_per_atom": 95, "magnetic_order": "none"}, "notes_on_the_results": {"notes": ["The plasma frequency is 3.12 eV along [10−1], 2.59 along b and 2.48 at 19° from [101], with a root mean square of 2.75. On their own k-mesh, these sums have 0.75 states per eV and atom at the Fermi level.", "The resistivity times λ is 17.4 × 10⁻¹⁶ Ω m² at 5° from [10−1], 22.0 along b and 24.5 at 24° from the normal to the ab plane, with a harmonic mean of 20.9."]}, "run_times": {"this_property": ["r²SCAN single point with band energies, 5 runs (7 atoms, 288 k-points): from 8 s (bands at 134 k-points) to 39 s (bands at 1,014 k-points) on 16 vCPUs, summing to 90 s.", "BoltzTraP2, band interpolation and Boltzmann transport, 3 runs (7 atoms, 5 bands): from 4 s (349 irreducible k-points) to 5 s (1,014 irreducible k-points) on 4 vCPUs (Intel Xeon), summing to 14 s.", "Together these used 25 vCPU-minutes."]}}